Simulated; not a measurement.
{"formula": "YPSe3S", "space_group": "P-1", "property": "one free layer's structure and bands, and the energy to peel it off the crystal", "method": {"name": "r²SCAN+rVV10, with HSE06 for the gap that is marked so", "program": "dft", "known_error": "In our tests its exfoliation energies lay within the wide scatter of measurements for three crystals and 35% under the one measurement for a fourth, the gaps of 11 monolayers were on average a fifth narrower than tunnelling spectra give on a substrate (which itself narrows them), and the ionisation energies of three dichalcogenides were within 0.15 eV of the usual values on a substrate, so that with the narrow gaps their affinities came out 0.4 to 0.6 eV too large, while wide-gap BN's ionisation energy was 1.5 eV too small. Those tests were all without HSE06."}, "notes": ["Here k is in the reciprocal vectors of the layer's cell.", "The layer's values leave out spin–orbit coupling.", "The shortest contact between the crystal's layers is Se–Se.", "The layer was relaxed with about 14 Å of vacuum between its images, keeping its symmetry, and wasn't tested for distortions or unstable vibrations. Its cell is converged to about 0.3% by its stress, with any steps made between relaxations in fixed cells.", "The space group and the ground state are the bulk crystal's, as are the sizes of the errors in the later notes, though their warnings about the method hold for the layer too.", "The remaining notes are on the crystal's structure and ground state.", "The gap in r²SCAN+rVV10 is typically 20 to 30% too narrow, by our tests."], "caution": "Some of these results are doubtful; see the notes after them.", "values": {"exfoliation_energy_meV_per_Å2": 14.4, "exfoliation_energy_meV_per_atom": 54, "layer_band_gap_eV": 1.82, "layer_gap_is_direct": false, "layer_least_direct_gap_eV": 2.0, "layer_valence_top_at": "k = (0.5, 0)", "layer_conduction_bottom_at": "Γ", "layer_band_gap_hse06_eV": 2.4, "layer_ionisation_energy_eV": 6.31, "layer_electron_affinity_eV": 4.49, "layer_magnetic_order": "none", "layer_thickness_between_outermost_nuclei_Å": 5.53, "layer_strain_when_freed_percent": {"least": -0.7, "greatest": 0.1}, "layer_spacing_in_the_crystal_Å": 7.13, "shortest_contact_between_layers_Å": 3.65}, "structure": {"free_layer": {"layer_group_in_its_standard_setting": "p-1", "cell": {"a": 6.633, "b": 6.8, "gamma": 99.36}, "columns": ["element", "x", "y", "height_Å"], "atoms": [["Y", 0.2116, 0.7956, -0.45], ["Y", 0.7884, 0.2044, 0.45], ["P", 0.6972, 0.7546, -1.466], ["P", 0.3028, 0.2454, 1.466], ["Se", 0.4338, 0.7214, -2.765], ["Se", 0.9337, 0.0157, -1.933], ["Se", 0.8787, 0.5092, -1.681], ["Se", 0.1213, 0.4908, 1.681], ["Se", 0.0663, 0.9843, 1.933], ["Se", 0.5662, 0.2787, 2.765], ["S", 0.3931, 0.2159, -0.493], ["S", 0.6069, 0.7841, 0.493]], "relaxed_in": "r²SCAN+rVV10"}, "bulk_crystal": {"cell": {"a": 6.664, "b": 6.819, "c": 7.162, "alpha": 84.92, "beta": 88.39, "gamma": 80.21}, "sites": [["Y", "2i", 0.2122, 0.1963, 0.0662], ["P", "2i", 0.3076, 0.7704, 0.7986], ["Se", "2i", 0.0753, 0.0421, 0.7341], ["Se", "2i", 0.1225, 0.533, 0.7679], ["Se", "2i", 0.4276, 0.2614, 0.3846], ["S", "2i", 0.3949, 0.7772, 0.0727]], "relaxed_in": "r²SCAN+rVV10", "starting_structure": "a calculated one from the Open Quantum Materials Database"}}, "ground_state": {"method": "r²SCAN+rVV10", "program": "dft", "energy_above_hull_meV_per_atom": 15, "magnetic_order": "none"}, "notes_on_the_results": {"notes": ["Where the edges lie is less sure than the gap, since other valleys may come close.", "In HSE06, by the DFT code, at the same positions and without spin–orbit coupling, the layer's gap is 2.40 eV, indirect by 0.19 eV. The crystal's gap in HSE06 is 2.15 eV.", "The remaining notes are on the crystal's structure and ground state.", "Another structure of this formula, one from OQMD in space group P-1 too but with its atoms arranged differently, lies 13 meV per atom below the crystal."]}, "run_times": {"this_property": ["r²SCAN+rVV10 single point, 12 runs (12 atoms, 4×4×4 k-mesh): 7 to 9 s each on 16 vCPUs (AMD EPYC), summing to 95 s.", "r²SCAN+rVV10 single point, 2 runs (12 atoms, 16 k-points, cell with vacuum): 16 s each on 4 vCPUs (AMD EPYC).", "r²SCAN+rVV10 relaxation in a fixed cell, 5 runs (12 atoms, 16 k-points, cell with vacuum): from 12 s (5 steps) to 16 s (6 steps) on 16 vCPUs (AMD EPYC), summing to 69 s.", "r²SCAN+rVV10 single point with band energies, 3 runs (12 atoms, 16 k-points, cell with vacuum): from 11 s (bands at 25 k-points) to 25 s (bands at 54 k-points) on 16 vCPUs (AMD EPYC), summing to 47 s.", "HSE06 single point with band energies (12 atoms, 9 k-points, bands at 3 k-points, cell with vacuum): 21 s on 32 vCPUs (AMD EPYC).", "HSE06 single point with band energies (12 atoms, 36 k-points, bands at 5 k-points): 24 s on 16 vCPUs (AMD EPYC).", "Together these used 76 vCPU-minutes."]}}